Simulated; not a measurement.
{"material": "amorphous La₀.₇Al₀.₃O₁.₅ on monolayer WS₂", "family": "amorphous insulators on monolayer channels", "design": {"channel": "WS2", "host": "La", "guest": "Al", "share": 0.3, "nitrogen": 0}, "what": "one periodic stack of amorphous La₀.₇Al₀.₃O₁.₅ and monolayer WS₂, with two interfaces", "formula": "Al13La31W12H8O70S24", "method": "A stack is periodic, with one perfect trigonal prismatic sheet of 12 formula units between the two faces of a film of the insulator. The film was melted and quenched alone by the learned potential PET-MAD, with every mass set to 25 u, and four hydrogens on each face, which extra anions balance (two H₂O in an oxide). Restraints kept it within 21 Å, the anions apart, and each hydrogen on an anion near its face. That potential, with D3's dispersion, laid the sheet on the film and set the stack's height. Then r²SCAN+rVV10 relaxed its atoms for up to about eight steps at Γ, and r²SCAN at one other k-point lined up the sheet and the film's middle by the potentials at their atoms. The insulator's edges are medians over 6 cells of the glass alone, which PET-MAD quenched and r²SCAN relaxed. They are from PBE0 with 1/ε∞ of exact exchange, in one snapshot of PET-MAD's zero-point and 300 K vibrations. The sheet is cut from the 2H crystal, as r²SCAN+rVV10 relaxes that. Its edges are the free sheet's in HSE06, each moved as spin–orbit coupling moves r²SCAN's. The code is our DFT code, but for the crystal, the spin–orbit shifts and the glass's ε∞, which are VASP's.", "check_against_measurements": {"summary": "This method failed its check, against 20 barriers for holes by photoemission on MoS₂ and WS₂ of one or more layers. A change of insulator was 1.31 eV off (root mean square), where 0.5 was allowed and predicting no change gives 1.28. The values were 1.0 eV off, and the worst, one each of TiO₂ and ZnO, 2.5 eV. Three changes of channel on silica were 0.95 eV off, against 0.57. Six conduction edges by internal photoemission were from 0.4 eV too low to 1.4 eV too high. These figures are from before hydrogen was tethered to the anions in the melt. The channel's gap, which the barrier for electrons subtracts, is unchecked, as are the density, the permittivity and the bonds.", "properties": {}}, "caveats": ["The barriers rest on the dipoles of the film's faces, which the potential and the assumed amount of hydrogen set, and the standard errors leave that out. The potential feels no long-range field, and nothing keeps a film unpolarised. So a stack's barriers are for the film's middle, between faces whose own can differ by 2 eV. An insulator that is grown on a sheet may meet it quite differently, and its screening of the sheet's gap isn't included.", "A stack has a gap if r²SCAN gives it over 0.3 eV at its one k-point. The others are averaged in, and the mean is unsound if they are the majority.", "By our own rule, a cell is partly crystallised if its cations' strongest Bragg peak is over half a perfect crystal's. Glassy ones have 0.15 to 0.4 of it, and some lie between.", "The hybrid's gaps of these glasses can miss those of real films by about 2 eV either way. Silica's is 9.9 eV against a measured 8.9 (Afanas'ev and Stesmans, 2000).", "The quick quench leaves defects in some films, such as molecules of water, or silicon with under four anions."], "this_stack": {"electron_barrier_ev": 3.556, "hole_barrier_ev": -0.137, "r2scan_gap_at_one_k_point_ev": 1.179}, "mean_of_all_stacks": {"electron_barrier_ev": 3.271, "hole_barrier_ev": 0.147, "percent_with_a_gap": 100.0}, "partly_crystallised": false, "strongest_bragg_peak_of_the_cations": 0.214, "closest_pair_across_without_hydrogen": {"atoms": "S–O", "angstrom": 2.95}, "hydrogens_on_no_anion": 0, "oxygens_with_two_or_more_hydrogens": 0, "quench_ps": 15.0, "structure_from_learned_potential": {"lattice_angstrom": [[10.97, 0.0, 0.0], [-5.485, 9.5, 0.0], [0.0, 0.0, 25.533]], "sites_fractional": [["W", 0.1737, 0.6839, 0.0527], ["S", 0.8393, 0.3507, 0.9908], ["S", 0.8414, 0.352, 0.1132], ["W", 0.3418, 0.0184, 0.0532], ["S", 0.0072, 0.6849, 0.9916], ["S", 0.006, 0.6841, 0.1137], ["W", 0.173, 0.1845, 0.0509], ["S", 0.8424, 0.8521, 0.9909], ["S", 0.8404, 0.8521, 0.1138], ["W", 0.3399, 0.5208, 0.0506], ["S", 0.0062, 0.1839, 0.9902], ["S", 0.0085, 0.1873, 0.112], ["W", 0.5077, 0.8516, 0.0529], ["S", 0.1732, 0.5196, 0.9898], ["S", 0.1742, 0.5179, 0.1133], ["W", 0.5085, 0.3522, 0.0511], ["S", 0.1759, 0.0166, 0.992], ["S", 0.1746, 0.0194, 0.1133], ["W", 0.6752, 0.6852, 0.052], ["S", 0.3401, 0.3515, 0.9895], ["S", 0.3419, 0.3559, 0.1091], ["W", 0.8409, 0.018, 0.0521], ["S", 0.5095, 0.6861, 0.9909], ["S", 0.5073, 0.6843, 0.1131], ["W", 0.6735, 0.1846, 0.0526], ["S", 0.34, 0.8511, 0.9921], ["S", 0.3407, 0.8512, 0.1142], ["W", 0.8394, 0.5175, 0.052], ["S", 0.507, 0.1839, 0.9916], ["S", 0.5069, 0.1863, 0.114], ["W", 0.007, 0.8516, 0.0529], ["S", 0.6739, 0.5181, 0.9906], ["S", 0.6731, 0.5178, 0.113], ["W", 0.0079, 0.3527, 0.0514], ["S", 0.6736, 0.0178, 0.9912], ["S", 0.6748, 0.0184, 0.1137], ["O", 0.7808, 0.6361, 0.878], ["O", 0.4182, 0.3771, 0.3611], ["O", 0.0242, 0.639, 0.2902], ["O", 0.6343, 0.8123, 0.2548], ["O", 0.0293, 0.0783, 0.2227], ["Al", 0.8504, 0.0816, 0.5521], ["La", 0.0963, 0.3101, 0.7142], ["O", 0.9609, 0.6038, 0.6577], ["O", 0.2061, 0.5593, 0.75], ["O", 0.7358, 0.4954, 0.4629], ["O", 0.1036, 0.692, 0.3958], ["O", 0.7679, 0.4509, 0.576], ["O", 0.518, 0.6011, 0.4563], ["Al", 0.5842, 0.327, 0.5609], ["O", 0.5552, 0.2278, 0.5045], ["La", 0.6089, 0.0644, 0.4749], ["O", 0.0342, 0.1792, 0.5416], ["La", 0.2875, 0.2344, 0.2161], ["La", 0.2729, 0.7479, 0.5394], ["Al", 0.4577, 0.0415, 0.644], ["O", 0.8516, 0.0105, 0.6136], ["O", 0.1079, 0.3701, 0.3606], ["O", 0.2516, 0.1189, 0.2891], ["O", 0.93, 0.3429, 0.2663], ["O", 0.1271, 0.34, 0.8764], ["La", 0.2574, 0.4125, 0.5694], ["O", 0.3195, 0.3601, 0.7497], ["O", 0.8078, 0.4599, 0.8035], ["La", 0.2921, 0.5327, 0.4232], ["O", 0.8378, 0.7403, 0.6015], ["O", 0.7613, 0.6409, 0.2364], ["La", 0.8532, 0.6068, 0.3857], ["O", 0.0292, 0.6673, 0.5456], ["Al", 0.2315, 0.9731, 0.7378], ["O", 0.6078, 0.1611, 0.7868], ["O", 0.5022, 0.429, 0.5555], ["Al", 0.2368, 0.7096, 0.7883], ["O", 0.316, 0.89, 0.3179], ["Al", 0.1365, 0.7808, 0.3324], ["O", 0.4224, 0.8157, 0.796], ["O", 0.0896, 0.4257, 0.6373], ["Al", 0.7457, 0.7402, 0.8323], ["O", 0.82, 0.266, 0.4362], ["O", 0.304, 0.431, 0.2473], ["O", 0.3328, 0.1191, 0.4051], ["O", 0.2199, 0.2446, 0.6405], ["O", 0.2977, 0.064, 0.799], ["O", 0.168, 0.5175, 0.5019], ["La", 0.7053, 0.6584, 0.512], ["O", 0.0743, 0.9555, 0.7088], ["La", 0.5093, 0.8689, 0.3208], ["La", 0.7873, 0.4332, 0.2513], ["O", 0.3711, 0.0748, 0.6957], ["La", 0.1627, 0.9089, 0.4448], ["O", 0.6156, 0.0474, 0.6629], ["La", 0.798, 0.2896, 0.6408], ["O", 0.3767, 0.632, 0.3368], ["Al", 0.906, 0.6252, 0.5957], ["O", 0.7434, 0.9473, 0.5061], ["O", 0.8522, 0.2572, 0.7293], ["O", 0.8884, 0.7746, 0.4522], ["La", 0.0638, 0.0074, 0.6106], ["La", 0.8084, 0.6322, 0.7159], ["La", 0.4527, 0.7968, 0.8817], ["O", 0.0415, 0.0646, 0.4349], ["O", 0.6326, 0.114, 0.2798], ["O", 0.913, 0.8235, 0.8001], ["La", 0.2337, 0.2397, 0.8342], ["Al", 0.7482, 0.3179, 0.7604], ["La", 0.9003, 0.8766, 0.2796], ["O", 0.1859, 0.7107, 0.8534], ["O", 0.3682, 0.8849, 0.471], ["O", 0.1679, 0.0333, 0.5254], ["Al", 0.9498, 0.9586, 0.7523], ["O", 0.3751, 0.5636, 0.8551], ["La", 0.2136, 0.6679, 0.6664], ["La", 0.8439, 0.2285, 0.3496], ["O", 0.4746, 0.7677, 0.698], ["La", 0.1616, 0.1806, 0.3597], ["La", 0.5242, 0.5432, 0.297], ["O", 0.6442, 0.9982, 0.3892], ["O", 0.5866, 0.5779, 0.6838], ["O", 0.4568, 0.0319, 0.8805], ["O", 0.0308, 0.1287, 0.7766], ["O", 0.1815, 0.7948, 0.7448], ["O", 0.3838, 0.6496, 0.5933], ["La", 0.8057, 0.9076, 0.4128], ["La", 0.6382, 0.979, 0.7481], ["La", 0.1565, 0.5037, 0.2838], ["O", 0.0901, 0.021, 0.8836], ["O", 0.5188, 0.3168, 0.8477], ["La", 0.0384, 0.7877, 0.8702], ["La", 0.6282, 0.7888, 0.636], ["Al", 0.1259, 0.1495, 0.4922], ["O", 0.657, 0.8314, 0.8394], ["O", 0.3259, 0.8874, 0.6158], ["La", 0.4787, 0.3481, 0.449], ["O", 0.522, 0.337, 0.2528], ["Al", 0.4711, 0.1438, 0.8266], ["La", 0.4534, 0.6057, 0.7619], ["Al", 0.6783, 0.4771, 0.8377], ["O", 0.7827, 0.8793, 0.7211], ["O", 0.2581, 0.3194, 0.4727], ["O", 0.7949, 0.2071, 0.5522], ["O", 0.7256, 0.3836, 0.3363], ["O", 0.9075, 0.0487, 0.337], ["O", 0.6458, 0.586, 0.7934], ["La", 0.9086, 0.4247, 0.5003], ["La", 0.4479, 0.3236, 0.6799], ["O", 0.5327, 0.2123, 0.6145], ["O", 0.7361, 0.7196, 0.3459], ["La", 0.4618, 0.174, 0.324], ["O", 0.0463, 0.8742, 0.3475], ["O", 0.6902, 0.3792, 0.7061], ["H", 0.6719, 0.1039, 0.2475], ["H", 0.6183, 0.811, 0.2177], ["H", 0.9744, 0.1119, 0.205], ["H", 0.7312, 0.6414, 0.201], ["H", 0.4764, 0.0813, 0.9135], ["H", 0.2774, 0.4974, 0.8667], ["H", 0.0283, 0.0416, 0.9038], ["H", 0.0486, 0.3524, 0.8845]]}, "structure_after_r2scan": {"lattice_angstrom": [[10.97, 0.0, 0.0], [-5.485, 9.5, 0.0], [0.0, 0.0, 25.533]], "sites_fractional": [["W", 0.2374, 0.7068, 0.0527], ["S", 0.9036, 0.3733, 0.9895], ["S", 0.9064, 0.3748, 0.1129], ["W", 0.4052, 0.0422, 0.0538], ["S", 0.0715, 0.7087, 0.9907], ["S", 0.0699, 0.7064, 0.1137], ["W", 0.2375, 0.2077, 0.0511], ["S", 0.9041, 0.8727, 0.9909], ["S", 0.904, 0.8738, 0.1141], ["W", 0.4038, 0.5416, 0.051], ["S", 0.0705, 0.2058, 0.9895], ["S", 0.0712, 0.2099, 0.1121], ["W", 0.5724, 0.8746, 0.0533], ["S", 0.2383, 0.5427, 0.9892], ["S", 0.2372, 0.5394, 0.1131], ["W", 0.5726, 0.3743, 0.0514], ["S", 0.2396, 0.0404, 0.9912], ["S", 0.237, 0.0419, 0.1142], ["W", 0.7384, 0.7064, 0.0523], ["S", 0.4048, 0.3745, 0.9894], ["S", 0.4071, 0.3768, 0.1114], ["W", 0.905, 0.0403, 0.0521], ["S", 0.5728, 0.7089, 0.9907], ["S", 0.5705, 0.7056, 0.1137], ["W", 0.7387, 0.2073, 0.0522], ["S", 0.4048, 0.8757, 0.9932], ["S", 0.4043, 0.8733, 0.1148], ["W", 0.9039, 0.5401, 0.0515], ["S", 0.5713, 0.2065, 0.9912], ["S", 0.5737, 0.2097, 0.1144], ["W", 0.0709, 0.8747, 0.0525], ["S", 0.7377, 0.5403, 0.9902], ["S", 0.7383, 0.5389, 0.1133], ["W", 0.0721, 0.3748, 0.0503], ["S", 0.7375, 0.0401, 0.9908], ["S", 0.7399, 0.0418, 0.1143], ["O", 0.7757, 0.626, 0.8784], ["O", 0.4049, 0.3788, 0.3613], ["O", 0.9529, 0.6612, 0.2874], ["O", 0.6064, 0.8155, 0.2565], ["O", 0.9942, 0.076, 0.2162], ["Al", 0.8296, 0.0693, 0.5498], ["La", 0.0802, 0.2963, 0.714], ["O", 0.9499, 0.596, 0.6583], ["O", 0.1903, 0.5461, 0.7507], ["O", 0.7153, 0.4883, 0.4652], ["O", 0.0768, 0.684, 0.3862], ["O", 0.7472, 0.4363, 0.579], ["O", 0.5022, 0.5896, 0.4605], ["Al", 0.5628, 0.3153, 0.5635], ["O", 0.5359, 0.2184, 0.5068], ["La", 0.5844, 0.0556, 0.4712], ["O", 0.0146, 0.1686, 0.5417], ["La", 0.2586, 0.2536, 0.2172], ["La", 0.244, 0.7411, 0.5396], ["Al", 0.4352, 0.0263, 0.6455], ["O", 0.8279, 0.9912, 0.6101], ["O", 0.0917, 0.3744, 0.3621], ["O", 0.236, 0.1296, 0.2852], ["O", 0.921, 0.3708, 0.2663], ["O", 0.1067, 0.3251, 0.8833], ["La", 0.2407, 0.4048, 0.5696], ["O", 0.302, 0.3445, 0.7522], ["O", 0.7982, 0.4457, 0.8052], ["La", 0.2828, 0.534, 0.427], ["O", 0.8124, 0.7207, 0.6085], ["O", 0.7351, 0.6554, 0.2262], ["La", 0.827, 0.597, 0.386], ["O", 0.9992, 0.6581, 0.5445], ["Al", 0.2135, 0.9607, 0.7419], ["O", 0.5922, 0.1517, 0.7872], ["O", 0.4794, 0.416, 0.5605], ["Al", 0.2218, 0.6907, 0.7908], ["O", 0.2574, 0.8175, 0.2963], ["Al", 0.0996, 0.7796, 0.3263], ["O", 0.4073, 0.8002, 0.7965], ["O", 0.0751, 0.4153, 0.6384], ["Al", 0.7325, 0.7258, 0.8337], ["O", 0.7927, 0.268, 0.4321], ["O", 0.2781, 0.448, 0.2503], ["O", 0.3324, 0.1131, 0.4022], ["O", 0.2, 0.2312, 0.6422], ["O", 0.2821, 0.0535, 0.8032], ["O", 0.1462, 0.5113, 0.5035], ["La", 0.6969, 0.6561, 0.5123], ["O", 0.0607, 0.9476, 0.7106], ["La", 0.4791, 0.8743, 0.3189], ["La", 0.7712, 0.4539, 0.2489], ["O", 0.3576, 0.0559, 0.7011], ["La", 0.1453, 0.9044, 0.4404], ["O", 0.5945, 0.0299, 0.6606], ["La", 0.7777, 0.2728, 0.6399], ["O", 0.3723, 0.6414, 0.3429], ["Al", 0.8847, 0.6109, 0.5976], ["O", 0.7242, 0.9412, 0.5022], ["O", 0.8331, 0.2405, 0.7289], ["O", 0.8713, 0.7715, 0.4501], ["La", 0.0451, 0.9963, 0.6097], ["La", 0.7911, 0.6238, 0.713], ["La", 0.438, 0.7763, 0.8811], ["O", 0.0261, 0.0603, 0.4344], ["O", 0.6101, 0.1213, 0.2772], ["O", 0.8952, 0.8136, 0.7991], ["La", 0.2185, 0.2304, 0.8354], ["Al", 0.734, 0.3072, 0.7604], ["La", 0.8853, 0.872, 0.2785], ["O", 0.1815, 0.6861, 0.8582], ["O", 0.3448, 0.864, 0.4678], ["O", 0.1493, 0.0231, 0.5241], ["Al", 0.9329, 0.95, 0.7526], ["O", 0.3611, 0.539, 0.8574], ["La", 0.1982, 0.6538, 0.6663], ["La", 0.8264, 0.2293, 0.3466], ["O", 0.4548, 0.7557, 0.6986], ["La", 0.1452, 0.1826, 0.3602], ["La", 0.508, 0.5547, 0.2986], ["O", 0.6251, 0.0009, 0.3857], ["O", 0.5623, 0.5629, 0.6853], ["O", 0.4476, 0.02, 0.8817], ["O", 0.0155, 0.1171, 0.7805], ["O", 0.1493, 0.7818, 0.7595], ["O", 0.3596, 0.6436, 0.5939], ["La", 0.7897, 0.9081, 0.4104], ["La", 0.6195, 0.9691, 0.7464], ["La", 0.147, 0.5307, 0.2931], ["O", 0.0831, 0.003, 0.8901], ["O", 0.5094, 0.3057, 0.8518], ["La", 0.0375, 0.7772, 0.8582], ["La", 0.604, 0.7724, 0.6346], ["Al", 0.1076, 0.1411, 0.4925], ["O", 0.6433, 0.815, 0.8436], ["O", 0.2964, 0.8761, 0.6177], ["La", 0.4608, 0.3391, 0.4513], ["O", 0.498, 0.3538, 0.247], ["Al", 0.4584, 0.1339, 0.8285], ["La", 0.4402, 0.5916, 0.7616], ["Al", 0.6695, 0.4648, 0.8387], ["O", 0.7666, 0.8732, 0.7215], ["O", 0.2395, 0.3109, 0.4733], ["O", 0.7741, 0.1944, 0.5509], ["O", 0.6983, 0.3901, 0.3323], ["O", 0.8942, 0.0533, 0.3341], ["O", 0.6334, 0.5719, 0.795], ["La", 0.8857, 0.4122, 0.5006], ["La", 0.4292, 0.3091, 0.6808], ["O", 0.5096, 0.1971, 0.6165], ["O", 0.7232, 0.7218, 0.3448], ["La", 0.4562, 0.2016, 0.3205], ["O", 0.0497, 0.9008, 0.3479], ["O", 0.6761, 0.3702, 0.7067], ["H", 0.6501, 0.1116, 0.245], ["H", 0.5919, 0.8116, 0.2191], ["H", 0.9443, 0.1276, 0.2181], ["H", 0.6745, 0.654, 0.1987], ["H", 0.4867, 0.0771, 0.9126], ["H", 0.262, 0.4823, 0.8689], ["H", 0.9983, 0.0079, 0.8947], ["H", 0.0292, 0.3415, 0.8784]]}, "definitions": "The barrier for holes is the channel's valence edge less the insulator's, and that for electrons is the insulator's conduction edge less the channel's. By our own rule, the glass's valence edge passes over one filled level for every 20 anions, which in oxides usually puts it 0.2 to 0.7 eV under the highest, and with nitrogen can put it further. Its conduction edge passes over up to as many empty levels that are spread over fewer than ten atoms.", "run_times": ["r²SCAN and HSE06 on the channel in our DFT code, 2 runs (3 to 12 atoms): 22 to 28 s each on 16 vCPUs (AMD EPYC, Intel Xeon).", "melt, quench and vibrations of the glass with PET-MAD, 6 runs (100 atoms): 1,392 to 1,941 s each on 4 vCPUs (AMD EPYC).", "r²SCAN relaxation of the glass in our DFT code, 6 runs (100 atoms): 110 to 1,092 s each on 16 vCPUs (AMD EPYC, Intel Xeon).", "levels of the glass in our DFT code, once with HSE06 and twice with dielectric-dependent PBE0, 6 runs (100 atoms): 223 to 820 s each on 16 vCPUs (AMD EPYC, Intel Xeon).", "melt and quench of the film with PET-MAD, 16 runs (122 atoms): 1,803 to 2,709 s each on 4 vCPUs (AMD EPYC).", "relaxation of the sheet on the film with PET-MAD and D3, 16 runs (158 atoms): 371 to 807 s each on 4 vCPUs (AMD EPYC).", "r²SCAN+rVV10 relaxation of the stack in our DFT code, 16 runs (158 atoms): 86 to 162 s each on 16 vCPUs (AMD EPYC)."]}